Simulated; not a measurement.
{"film": "amorphous In–Zn oxide (In:Zn = 5:1)", "defect": "one added H", "series": "Added H atoms in amorphous In–Zn oxide (In:Zn = 5:1), from site to site", "method": "Plane-wave PAW DFT in our DFT code, at the one k-point (¼, ¼, ¼) and at the film's own fixed lattice. r²SCAN found the structures, with the middle of a smooth cutoff at 330 eV in the searches and then at 540 eV. HSE06, DD-PBE0 and HISS are single points at those structures, at 510 eV. DD-PBE0 has 1/ε∞ = 0.244 of exact exchange, by the film's calculated ε∞, and HISS is a double range-separated hybrid. An even number of electrons was relaxed without spin, and then tested for a lower magnetic state in r²SCAN, but in the hybrids only at saddles with a narrow gap. \"HSE06, relaxed\" is no single point, but has each structure converged again in HSE06. At each charge DFT relaxed starting structures about the site, and for a full shell that stayed there a learned potential proposed more. The lowest form at the site was taken, which needn't be the lowest in the cell. Where hops were searched, it then settled, step by step, into any lower minimum that it reaches with its electrons kept, either over less than 0.2 eV or, if that minimum is no hop away, by a way no higher than its lowest hop. Values are for the settled form unless they say otherwise. H was searched throughout one sphere, of radius 3.5 Å about an O, so its forms lie at different places. At +1 it's a hydroxyl. At −1 it was searched as H⁻ on metal, and separately as a hydroxyl beside two electrons that metals trap within 4.2 Å of the H, and a level takes the lower of those in each method unless it says otherwise. That second search mostly began by drawing two metals together as the O between them made way. It had no learned potential, hops or settling, so how fast its form arises is unknown, and charge 0 wasn't started from it. A formation energy has the Fermi level at the conduction edge, counts O from ½O₂ and H from ½H₂ at rest, and has Kumagai and Oba's correction for a charge's images. A level (q/q′) is the Fermi level at which those charges tie. Levels are counted from the same method's conduction edge in the perfect cell, with its atoms at rest, so a negative one is in the gap and a positive one in the band. That edge is at Γ, from a 2×2×2 mesh. Electrons that spread over more than a quarter of the atoms are the band's, and give no value. Atoms' shares and charges, lengths and harmonic wavenumbers are r²SCAN's. A free energy adds the ideal gas and three modes for each atom that comes or goes, and no other change in the film's vibrations or edges. To see whether the glass itself had relaxed, each full shell's form was undone, with any missing O put back in the best of up to 25 holes. A form one hop away wasn't, and may include such a gain. It's the end of one of the lowest few hops, and others may end lower. In, Ga and Zn count as bonded to O within 2.65, 2.35 and 2.5 Å, and to H within 2.45, 2.2 and 2.25. A bond to O is broken or made if it passes that by 0.15 Å on both sides. Coordinates are in Å from the O, the vacant site, the H or the middle of two H.", "film's_making": "The film is modelled by 7 cubic, periodic and stoichiometric cells of 174 atoms, with no surface and no hydrogen of their own. A learned potential cooled each from a melt, at 30 K/ps from 1,900 to 700 K, at no pressure. Most compositions were cooled more slowly, but those like this one then tend to crystallise. 1 more of this film's cells was dropped for beginning to crystallise. r²SCAN relaxed the cells to zero pressure, though a cube keeps a shear stress of about 1 GPa, and aged them: it put a vacancy (neutral, and +2) or a proton at each O, or a hydride beside each metal atom, relaxed, undid that and relaxed again, and kept any form that was over 0.04 eV lower with no O–O or metal–metal bond. A wider search can still find lower ones. A sputtered or ALD film isn't made so, and its structure may differ.", "known_errors": "At 34 sites r²SCAN's search was repeated with twice the effort and another seed. Of their 60 forms, 49 kept their energy within 0.05 eV. Seven came out lower, by up to 0.4 eV (about 30% of r²SCAN's gap), and four higher, by up to 0.75. Forms in five compositions were relaxed again in cells eight times as large, in r²SCAN at the lower cutoff and with no new search. Some bare vacancies then gave their electrons to the band, and fell by 0.4 to 1.5 eV (30% of r²SCAN's gap or more), so the small cell can hold forms that a film wouldn't. They were all three neutral ones whose filled level lay within 0.3 eV of the conduction edge, three of 13 from there to 0.7, and seven of nine at +1 within 0.6, but none of 13 deeper forms. With electrons kept at the defect, 39 levels moved by 0.05 eV (root mean square; 4% of that gap), and 81 formation energies by 0.06, but 20 others, in which more than five atoms move over 0.5 Å, by 0.18 (15%). At the same structures, 16 r²SCAN levels differed in VASP by 0.04 eV, and 40 formation energies by 0.07 (root mean squares; 3 and 5% of the gap). From each method's conduction edge, 29 levels lay on average 0.57 eV higher in r²SCAN than in the RPA with G₀W₀'s edge, and 0.40 higher in HSE06 (19 and 14% of G₀W₀'s gap). DD-PBE0's and HISS's differed from the RPA's by 2 and 5% of it (root mean squares), though their gaps are 17% wider. Those tests were made before the hydroxyl was searched at −1. With about twice the starts its energy stayed within 0.05 eV at 17 of 24 sites, fell at six, by up to 0.3 eV (about 25% of r²SCAN's gap), and rose at one, by 0.4. A site then also starts from the whole cell's other minima, which lowered about one in eight, by a median of 0.3 eV and up to 1.2. Others may be missed by as much. In cells eight times as large, 20 forms with two electrons trapped beside one H were relaxed again too. Five of the nine whose filled level lay over r²SCAN's conduction edge or within 0.3 eV of it gave them to the band, but none of 11 deeper ones. With their electrons kept, their levels moved by 0.05 eV (root mean square; 3% of r²SCAN's gap). With the hydroxyl, 13 r²SCAN levels differed in VASP by 0.02 eV (2% of the gap), and 11 lay on average 0.57 eV over the RPA's, HSE06's 0.36 over, DD-PBE0's 0.04 under and HISS's 0.06 over (19, 12, 1 and 2% of G₀W₀'s gap). The correction for images puts its whole charge at the H, which by a model of two point charges lowers its level by about 0.02 eV.", "lab_check": "We found no measured thermodynamic level or formation energy of this defect in an amorphous film, so those and their trends with composition are unchecked. r²SCAN and HSE06 make H a shallow donor in crystalline ZnO, In₂O₃ and β-Ga₂O₃, as H or muonium is observed to be, while DD-PBE0 and HISS put its (+1/−1) level 0.3 eV under β-Ga₂O₃'s conduction edge. In dense amorphous InGaZnO₄ each method makes the lowest H⁺ stabler than the lowest H⁻ up to the conduction edge, in all eight cells, and in HSE06 no neutral atom was stable at any of 58 sites, as measured carriers and muons imply. A hydroxyl beside two trapped electrons, which was searched after that check, is stabler than the cell's lowest H⁺ at the edge in one of them in DD-PBE0 and HISS, and in none in r²SCAN or HSE06. With no bar set, H⁻'s filled level there (at the 50 or so sites where it stood out from the valence band) was on average 27% shallower in HSE06 than a measured state that grows with H but may be OH's, and 3 to 6% deeper in HISS and DD-PBE0. Five of hydrogen's harmonic wavenumbers in crystalline ZnO and In₂O₃ were 5.3% from measured ones in r²SCAN (root mean square, with the stretches' anharmonicity taken out), which just misses our bar of 5%. HSE06's gap of amorphous InGaZnO₄ is 21% under measured ones, and DD-PBE0's and HISS's are 8 to 9% over.", "cell": {"atoms": "In60 Zn12 O102", "side_Å": 13.26, "film's_density_g/cm³": 6.63}, "site": "cell 7, site 101, an O that was chosen at random, apart from its cell's others", "cell's_gap_eV": {"r²SCAN": 0.7, "HSE06": 1.76, "DD-PBE0": 2.39, "HISS": 2.64, "HSE06, relaxed": 1.83}, "calculated_static_permittivity_in_the_correction": 15.4, "charges": [{"charge": "+1", "starting_structures": "54, of which 22 went to another place or bonding", "hydrogen_is": "a hydroxyl", "hydrogen": [{"nearest_O_Å": 0.988, "next_O_Å": 1.88, "between_those_O_Å": 2.85, "nearest_O's_metals": "In at 2.23 Å (5 O), In at 2.23 Å (5 O), In at 2.27 Å (6 O)", "Bader_charge_e": 0.61}], "from_the_chosen_site_Å": 1.05, "film's_change": {"furthest_move": "O by 0.57 Å", "move_over_0.5_Å": "1 O and 1 In", "bonds_broken": "1 In–O", "bonds_made": "1 In–O"}, "atoms_within_3.5_Å_xyz": "H 0.00 0.00 0.00; O 0.73 -0.19 -0.64; O -1.46 0.75 0.92; In 1.03 1.85 -1.47; O -1.02 1.65 -1.85; In -2.59 0.45 -0.83; In 2.64 -1.07 0.12; In 0.37 -1.67 -2.33; O 1.13 2.69 0.43; O -1.83 -1.02 -2.13; In -0.76 2.64 1.39; O -2.20 -2.05 0.83; In -0.34 -2.80 1.40; O 1.64 -2.41 1.27; O 0.47 1.53 2.83; In -1.88 -0.19 2.73; O -0.38 -3.18 -0.94", "H's_wavenumbers_cm⁻¹": [3292, 1020, 961], "formation_energy_eV": {"r²SCAN": -1.18, "HSE06": -1.09, "DD-PBE0": -0.81, "HISS": -0.77, "HSE06, relaxed": -1.05}, "of_which_the_images'_correction_in_r²SCAN_eV": 0.08, "a_lower_form_one_hop_away": {"hop": "the proton moves to another O", "barrier_in_r²SCAN_eV": 0.67, "formation_energy_eV": {"r²SCAN": -1.58, "HSE06": -1.47, "DD-PBE0": -1.19, "HISS": -1.15, "HSE06, relaxed": -1.43}}}, {"charge": "0", "searched_without": "any start from the hydroxyl beside trapped electrons, which with one electron may be a form too, and the lowest", "starting_structures": "2, of which 1 trapped their charge elsewhere in the film and 1 gave electrons to the conduction band", "no_form": "r²SCAN found none here, and the hybrids weren't tried."}, {"charge": "−1", "searched_as": "H⁻ on metal", "starting_structures": "45, of which 8 went to another place or bonding and 16 gave electrons to the conduction band", "hydrogen_is": "H on metal", "hydrogen": [{"nearest_O_Å": 2.523, "its_metals": "In at 1.74 Å (5 O), In at 1.83 Å (5 O)", "Bader_charge_e": -0.43}], "from_the_chosen_site_Å": 2.83, "film's_change": {"furthest_move": "O by 1.90 Å", "move_over_0.5_Å": "3 O, 1 In and 1 Zn", "bonds_broken": "4 In–O", "bonds_made": "3 In–O"}, "atoms_within_3.5_Å_xyz": "H 0.00 0.00 0.00; In 0.63 -1.34 -0.92; In 0.26 1.39 1.15; O -1.47 2.05 0.07; O -1.40 -1.08 -1.91; O -0.87 0.25 2.51; In -2.36 0.67 -1.15; O 1.52 2.30 -0.44; O 1.77 -2.11 0.82; O 1.70 -0.30 -2.51; O -0.66 -2.97 0.23; O -2.97 -0.85 0.36; O 1.85 0.54 2.62; Zn -2.31 -2.39 -0.60", "H's_wavenumbers_cm⁻¹": [2060, 690, 424], "highest_filled_Kohn–Sham_level_with_over_8%_on_H,_where_near_or_over_the_valence_edge_eV": {"HSE06": -1.79, "DD-PBE0": -2.42, "HISS": -2.64}, "formation_energy_eV": {"r²SCAN": 1.74, "HSE06": 1.6, "DD-PBE0": 1.32, "HISS": 1.16, "HSE06, relaxed": 1.54}, "of_which_the_images'_correction_in_r²SCAN_eV": 0.1, "to_add_for_a_free_energy_eV": {"for its H, against 0.05 bar of H₂": {"100 °C": 0.31}}}, {"charge": "−1", "searched_as": "a hydroxyl beside two trapped electrons", "starting_structures": "92, of which 69 gave electrons to the conduction band, 6 went to another place or bonding and 2 trapped their charge elsewhere in the film", "hydrogen_is": "a hydroxyl", "hydrogen": [{"nearest_O_Å": 0.97, "next_O_Å": 2.16, "between_those_O_Å": 3.12, "nearest_O's_metals": "Zn at 2.18 Å (5 O), In at 2.27 Å (6 O), In at 2.37 Å (6 O)", "Bader_charge_e": 0.55}], "trapped_electrons": {"of_the_highest_filled_level": "In with 4 O has 17% (and gains 0.56 e), In with 4 O has 16% (and gains 0.48 e)", "closest_of_those_metals": "In–In at 2.83 Å, against 3.50 in the perfect film"}, "from_the_chosen_site_Å": 2.97, "film's_change": {"furthest_move": "O by 2.30 Å", "move_over_0.5_Å": "3 O, 1 Zn and 3 In", "bonds_broken": "4 In–O", "bonds_made": "6 In–O and 1 Zn–O"}, "atoms_within_3.5_Å_xyz": "H 0.00 0.00 0.00; O 0.87 0.37 -0.21; O -2.02 -0.40 0.68; In -0.57 -1.38 1.94; Zn 0.31 1.13 -2.17; In 1.20 1.95 1.39; O -0.01 0.54 2.69; O -1.68 1.57 -1.68; In -2.33 1.62 0.45; O -0.43 2.83 0.35; In 2.35 -1.09 -1.35; O 0.84 -2.38 -1.86; In -0.02 -3.25 -0.12; O 2.23 0.81 -2.34", "H's_wavenumbers_cm⁻¹": [3622, 868, 740], "trapped_electrons'_Kohn–Sham_level_eV": {"r²SCAN": -0.11, "HSE06": -0.63, "DD-PBE0": -1.23, "HISS": -1.13, "HSE06, relaxed": -0.88}, "formation_energy_eV": {"r²SCAN": 0.91, "HSE06": 0.74, "DD-PBE0": 0.46, "HISS": 0.49, "HSE06, relaxed": 0.65}, "of_which_the_images'_correction_in_r²SCAN_eV": 0.08, "relaxed_at_+1,_in_r²SCAN_at_the_lower_cutoff": {"over_the_form_given_at_+1_eV": 0.46, "film's_furthest_atom_from_its_first_place_Å": 2.12}}], "level_(+1/−1)_from_the_conduction_edge_eV": {"r²SCAN": 1.05, "HSE06": 0.91, "DD-PBE0": 0.64, "HISS": 0.63, "HSE06, relaxed": 0.85}, "that_level_with_each_form_at_−1_eV": {"searched as H⁻ on metal": {"r²SCAN": 1.46, "HSE06": 1.35, "DD-PBE0": 1.07, "HISS": 0.96, "HSE06, relaxed": 1.29}, "searched as a hydroxyl beside two trapped electrons": {"r²SCAN": 1.05, "HSE06": 0.91, "DD-PBE0": 0.64, "HISS": 0.63, "HSE06, relaxed": 0.85}}, "that_level_with_the_lower_forms_one_hop_away_eV": {"r²SCAN": 1.25, "HSE06": 1.1, "DD-PBE0": 0.83, "HISS": 0.82, "HSE06, relaxed": 1.04}, "stable_charge_at_the_conduction_edge,_before_any_hop": {"r²SCAN": "+1", "HSE06": "+1", "DD-PBE0": "+1", "HISS": "+1", "HSE06, relaxed": "+1"}, "those_methods_agree_on_it": true, "notes": ["In the second form at −1, in r²SCAN, the highest filled level lies over the conduction edge or within 0.3 eV of it, so in a larger cell the band may take its electrons."], "note_on_the_runs": "A run of rough relaxations has up to four, with the time of all and the steps of the longest.", "run_times": ["rough r²SCAN relaxations of a search, in our DFT code, 31 runs (174 to 175 atoms): 66 to 801 s each on 8 vCPUs (AMD EPYC, Intel Xeon).", "relaxations with a learned potential, and not DFT, 2 runs (175 atoms): 5 to 8 s each on one shared H100.", "r²SCAN relaxation and single point, in our DFT code, 3 runs (175 atoms): 180 to 280 s each on 8 vCPUs (AMD EPYC, Intel Xeon).", "single points in HSE06, DD-PBE0, HISS, with the search for lower states, in our DFT code, 3 runs (174 to 175 atoms): 43 to 53 s each on one H200.", "HSE06 relaxation and single point, in our DFT code, 3 runs (174 to 175 atoms): 20 to 25 s each on one H200.", "r²SCAN force constants by finite differences, in our DFT code, 3 runs (175 atoms): 209 to 418 s each on 8 vCPUs (AMD EPYC).", "the molecule H₂ in each method, in our DFT code (2 atoms): 63 s on one H200.", "rough r²SCAN relaxations of a search, in our DFT code, 25 runs (174 to 175 atoms): 180 to 2,749 s each on 4 vCPUs (AMD EPYC, Intel Xeon).", "single points in HSE06, DD-PBE0, HISS, with the search for lower states, in our DFT code (175 atoms): 53 s on one H100.", "HSE06 relaxation and single point, in our DFT code (175 atoms): 37 s on one H100.", "rough r²SCAN relaxations of a search, in our DFT code (174 atoms): 8 s on one H200.", "r²SCAN relaxation and single point, in our DFT code (174 atoms): 17 s on one H200.", "single points in r²SCAN, HSE06, DD-PBE0, HISS, with the search for lower states, in our DFT code (174 atoms): 135 s on one H200.", "single points in HSE06, with the search for lower states, in our DFT code (174 atoms): 39 s on one H200."]}